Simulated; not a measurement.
{"formula": "Li2TlSbCl6", "space_group": "R-3", "property": "orbital make-up of the electronic states", "method": {"name": "r²SCAN+rVV10, with Löwdin's projections of the states", "program": "our DFT code", "known_error": "In our tests on 61 crystals, our DFT code and VASP agreed within 0.05 eV on a centre and 1 point on a share nine times in ten, but another choice of orbitals often changes a share by 10 to 60% of itself, and typically moves a centre by 0.1 eV, or by 0.3 for an early metal's d and 0.7 for a metal's p."}, "notes": ["Our DFT code projects the states on free atoms' orbitals, made orthogonal by Löwdin's method, and our own script averages over energy, so counts and shares are approximate.", "A shell's centre is the mean energy of the middle 80% of its filled states, over all its element's atoms, and its marks are the means around their 10% and 90% points. Its count includes its share of the bonds, so a formally empty shell has one too.", "Energies are from the valence-band top, and states are counted down to −17 eV. A shell may have gaps between its marks, so its centre is a mean and needn't be a level. Weight in a distant band can pull a mark far out, and the centre too.", "The shares of the highest filled and the lowest empty state are means over any states that are degenerate with them. Those within 0.3 eV can differ, since a flatter band nearby can outweigh that state.", "The rest of the states lies in shells that aren't named, such as most elements' outer s, or in no orbital, as between the atoms. Most metals' empty p shells aren't projected on, so their neighbours' counts and shares take in part of that weight.", "These states are calculated without spin–orbit coupling, which would split Sb 5p and Tl 6p.", "The remaining notes are on the crystal's structure and ground state.", "Without spin–orbit coupling, the gap in r²SCAN+rVV10 of a halide of Tl or Pb is typically about 10% too narrow.", "With spin–orbit coupling a gap in r²SCAN+rVV10 is usually too narrow, so it needn't be nearer the real one than the gap without."], "structure": {"cell": {"a": 6.507, "c": 22.687}, "sites": [["Li", "6c", 0, 0, 0.1705], ["Tl", "3a", 0, 0, 0], ["Sb", "3b", 0, 0, 0.5], ["Cl", "18f", -0.0021, 0.3413, 0.5637]], "relaxed_in": "r²SCAN+rVV10", "starting_structure": "a calculated one from the Alexandria database"}, "values": {"filled_shells": {"Tl 6s": {"electrons_per_atom": 2.0, "centre_eV": -3.78, "lower_mark_eV": -5.3, "upper_mark_eV": -1.4}, "Tl 6p": {"electrons_per_atom": 0.7, "centre_eV": null, "lower_mark_eV": null, "upper_mark_eV": -1.9}, "Sb 5s": {"electrons_per_atom": 2.0, "centre_eV": -7.37, "lower_mark_eV": -12.0, "upper_mark_eV": -0.5}, "Sb 5p": {"electrons_per_atom": 1.9, "centre_eV": null, "lower_mark_eV": null, "upper_mark_eV": -3.6}, "Cl 3p": {"electrons_per_atom": 5.5, "centre_eV": -2.79, "lower_mark_eV": -4.5, "upper_mark_eV": -1.6}}, "shares_within_0.3_eV_of_the_valence_band_top_percent": {"Cl 3p": 69, "Sb 5s": 20, "Tl 6s": 8, "Tl 6p": 1, "the rest": 1}, "shares_within_0.3_eV_of_the_conduction_band_bottom_percent": {"Sb 5p": 50, "Tl 6p": 22, "Cl 3p": 18, "the rest": 10}, "shares_of_the_highest_filled_state_percent": {"Cl 3p": 68, "Sb 5s": 20, "Tl 6s": 11, "the rest": 1}, "shares_of_the_lowest_empty_state_percent": {"Sb 5p": 57, "Cl 3p": 19, "Tl 6p": 12, "the rest": 12}}, "ground_state": {"method": "r²SCAN+rVV10", "program": "our DFT code", "energy_above_hull_meV_per_atom": 50, "magnetic_order": "none"}, "notes_on_the_results": {"notes": ["Part of Tl 6p lies far down, among the s bands, which pull its lower mark down to −15.2 eV, and can pull its centre too, which comes out at −5.79 eV, so neither is given as a value.", "Part of Sb 5p lies far down, among the s bands, which pull its lower mark down to −15.1 eV, and can pull its centre too, which comes out at −5.66 eV, so neither is given as a value."]}, "run_times": {"this_property": ["Our DFT code, r²SCAN+rVV10 single point with density of states (10 atoms, 5×5×5 k-mesh, 10×10×10 k-mesh for the density of states): 43 s on 16 vCPUs (Intel Xeon)."]}}